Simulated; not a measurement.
{"formula": "HfTaMo", "space_group": "Amm2", "property": "relaxed structure and formation energy", "method": {"name": "r²SCAN", "program": "dft", "known_error": "On alloys and other crystals with few anions or none in our tests, it missed measured formation enthalpies by 0.05 eV per atom and volumes by 1.5% on average. Its competing phases and elements may have used any of our builds. Put on one zero, their energies agreed within 0.13 meV per atom in nine of ten, but about one magnetic run in fifty ended in another state."}, "notes": ["A learned potential took the relaxation's first steps, and DFT finished it. No distortion of lower symmetry was looked for, except any that an order of spins or orbitals brings, so the crystal may be unstable against one.", "The values with spin–orbit coupling rest on a further run, with no atom moved. All the others leave it out.", "The hull is built from a list of measured and predicted phases of these elements, in the same method. Most of those were relaxed by a learned potential and then loosely by DFT, which in a few left the potential's cell as it was.", "In our tests the cohesive energies of 22 transition metals missed by 0.4 eV per atom on average, and a compound carries its elements' errors in proportion.", "The states at the Fermi level are averaged over about 0.1 eV.", "A label such as Hf1 counts that element's sites, in the structure's order.", "The formation energy is relative to hcp Hf, bcc Ta and bcc Mo."], "values": {"formation_energy_eV_per_atom": -0.086, "energy_above_hull_meV_per_atom": 46, "cohesive_energy_eV_per_atom": 6.74, "band_gap_eV": 0.0, "states_at_fermi_level_per_eV_per_atom": 0.91, "unenhanced_sommerfeld_coefficient_mJ_per_K2_per_mol_of_atoms": 2.14, "density_g_per_cm3": 13.4, "volume_Å3_per_atom": 18.82, "magnetic_order": "none", "formation_energy_with_spin_orbit_eV_per_atom": -0.09, "band_gap_with_spin_orbit_eV": 0.0, "states_at_fermi_level_with_spin_orbit_per_eV_per_atom": 0.9, "dimensions_of_bonding": 3, "is_polar": true, "nearest_neighbours_Å": {"Mo–Mo": 2.61, "Ta–Mo": 2.65, "Hf–Ta": 3.11, "Hf–Mo": 3.12}, "neighbours": {"Hf1": "5 Mo (3 at 3.12 and 2 at 3.24 Å), 7 Ta at 3.15 to 3.20 Å and 4 Hf (1 at 3.28, 2 at 3.34 and 1 at 3.43 Å)", "Hf2": "5 Ta (1 at 3.11 and 4 at 3.21 Å), 7 Mo (4 at 3.14, 2 at 3.19 and 1 at 3.21 Å) and 4 Hf (1 at 3.25, 1 at 3.28 and 2 at 3.34 Å)", "Ta1": "4 Mo (1 at 2.69, 2 at 2.71 and 1 at 2.73 Å), 2 Ta at 2.79 Å and 6 Hf at 3.11 to 3.21 Å [icosahedron]", "Ta2": "2 Mo at 2.65 and 2.73 Å, 4 Ta (1 at 2.69, 2 at 2.79 and 1 at 2.80 Å) and 6 Hf (2 at 3.17, 2 at 3.20 and 2 at 3.21 Å) [icosahedron]", "Mo1": "6 Ta (2 at 2.65 and 4 at 2.73 Å) and 6 Hf (2 at 3.21 and 4 at 3.24 Å) [icosahedron]", "Mo2": "4 Mo (2 at 2.61 and 2 at 2.77 Å), 2 Ta at 2.69 Å and 6 Hf (2 at 3.12 and 4 at 3.19 Å) [icosahedron]", "Mo3": "4 Mo at 2.61 to 2.84 Å, 2 Ta at 2.71 Å and 6 Hf (2 at 3.12 and 4 at 3.14 Å) [icosahedron]"}, "lowest_mixture_of_other_formulas": [{"formula": "TaMo", "space_group": "Pm-3m", "share_of_atoms": 0.667, "formation_energy_eV_per_atom": -0.199, "structure_is_from": "OQMD"}, {"formula": "Hf", "share_of_atoms": 0.333}], "energy_above_that_mixture_meV_per_atom": 46}, "structure": {"cell": {"a": 8.884, "b": 5.495, "c": 9.251}, "sites": [["Hf", "4c", 0.1928, 0, 0], ["Hf", "4c", 0.317, 0, 0.3337], ["Ta", "4c", 0.2555, 0, 0.665], ["Ta", "4d", 0, 0.2449, 0.254], ["Mo", "2a", 0, 0, 0.5003], ["Mo", "2b", 0.5, 0, 0.8374], ["Mo", "4e", 0.5, 0.2413, 0.0807]], "relaxed_in": "r²SCAN", "before_relaxation": {"source": "a calculated one from the Alexandria database", "space_group": "Amm2", "cell": {"a": 8.912, "b": 5.5, "c": 9.299}, "sites": [["Hf", "4c", 0.1924, 0, 0], ["Hf", "4c", 0.3174, 0, 0.3337], ["Ta", "4c", 0.2554, 0, 0.6649], ["Ta", "4d", 0, 0.2448, 0.254], ["Mo", "2a", 0, 0, 0.4998], ["Mo", "2b", 0.5, 0, 0.8377], ["Mo", "4e", 0.5, 0.2412, 0.0807]]}}, "notes_on_the_results": {"notes": ["Another structure of this formula, one from Alexandria in space group Imma, lies 32 meV per atom below the crystal. That structure has a formation energy of −0.119 eV per atom and 18.8 Å³ per atom, and is listed with 6 atoms in its primitive cell. On its own mesh of k-points, that structure's gap is zero in r²SCAN.", "No lower state came from starting with parallel or opposed spins."]}, "run_times": {"relaxation_and_ground_state": ["The learned potential PET-MAD, first guess at the structure, which DFT may not use (12 atoms): 14 s on 4 vCPUs (AMD EPYC).", "r²SCAN single point, 13 runs (12 atoms): from 32 s (144 k-points, light settings) to 1.9 min (384 k-points) on 4 vCPUs (Intel Xeon), summing to 15 min.", "r²SCAN single point (12 atoms, 144 k-points, spin-polarised, light settings): 52 s on 16 vCPUs (Intel Xeon).", "r²SCAN relaxation (12 atoms, 180 k-points, 5 steps): 34 s on 16 vCPUs (Intel Xeon).", "r²SCAN single point with band energies (12 atoms, 180 k-points, bands at 188 k-points): 43 s on 16 vCPUs (Intel Xeon).", "r²SCAN single point with density of states (12 atoms, 108 k-points, 864-point k-mesh for the density of states): 43 s on 16 vCPUs (Intel Xeon).", "r²SCAN+SOC single point with density of states (12 atoms, 108 k-points, 864-point k-mesh for the density of states): 2.8 min on 16 vCPUs (Intel Xeon).", "Together these used 2.5 vCPU-hours."]}}